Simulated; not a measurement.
{"title": "On MnCl₂(10-14), one Mn atom takes 2 Me₂amd in exchange for the surface's halide", "sort": "ligand exchange", "process": "A model of a step in thermal atomic layer etching. Materials and reagents are varied systematically, so this pair needn't be a known or workable etch.", "surface": "MnCl₂(10-14). The reacting atom is one of the top Mn atoms, chosen for its low coordination. It starts with 5 Cl as neighbours, of which no Cl is terminal.", "notation": "Each energy is that of its equation's right side less the left, so it's negative where energy is released. What isn't in square brackets is a gas. Me₂amd is N,N'-dimethylacetamidinate.", "series": [{"series": "On chlorides, heavier halides and chlorinated surfaces, a metal atom takes 2 Me₂amd in exchange for the surface's halide", "what_changes": "the surface", "here": "MnCl₂(10-14)"}, {"series": "On the (10-14) face of a dichloride of the CdCl₂ type, a metal atom takes 2 Me₂amd in exchange for the surface's halide", "what_changes": "the compound", "here": "MnCl₂"}, {"series": "On MnCl₂(10-14), one Mn atom takes 2 of an anionic ligand in exchange for the surface's halide", "what_changes": "the ligand", "here": "Me₂amd"}, {"series": "On MnCl₂(10-14), one Mn atom takes one Me₂amd after another", "what_changes": "their number", "here": 2}, {"series": "On chlorides, heavier halides and chlorinated surfaces, a metal atom takes as many Me₂amd as its valence", "what_changes": "the surface", "here": "MnCl₂(10-14)"}], "method": {"slab": "The slab was cut from the crystal, at r²SCAN+rVV10's lattice, as a stoichiometric and nonpolar one whose ending the learned potential PET-MAD chose. Both its sides were relaxed in r²SCAN+rVV10 before its lowest atoms were held. Its ions start in high spin, all parallel. The searches for lower electronic states keep that order, and no Hubbard U is used. For this record DFT relaxed all but the 18 held atoms of the slab's 72 (Mn₂₄Cl₄₈), in a periodic cell of 13.15 by 13.15 Å at 66° (1.58 nm²) that is 27.5 Å high.", "dft": "Plane-wave PAW DFT in our DFT code, with a cutoff of 570 eV (around which the plane waves fade out), the Γ point alone, Gaussian smearing of 0.02 eV and a dipole correction. Each gas is one molecule in a box, at the same cutoff. Structures were converged on r²SCAN+rVV10's own forces, to 0.03 eV/Å unless a doubt says otherwise, by our optimiser, in which a learned potential only chooses the next point. Each energy is then a single point with a search for lower electronic states, magnetic ones included. The values in HSE06-D3(BJ), rev-vdW-DF2, RPBE and ωB97M-V are such single points on r²SCAN+rVV10's structures, and not those methods' own minima or saddles. RPBE has no dispersion term, so can put a state that dispersion binds, as it does a large adsorbed molecule, far too high.", "search": "Each changed surface was searched with the potential PET-MAD-S 1.6, learned from r²SCAN without spin, with D3(BJ) added, in 144 to 480 relaxations from random starts, short hot dynamics, ligands placed anew and hops of anions. That potential was shown Mg in place of Mn. The lowest forms were then annealed and ranked again by a second learned potential, for further starts. Only forms in which every ligand is whole and bonded to the reacting atom, and no other metal atom has moved by over 1.6 Å, were counted. Those counts include a deeper search, from new starts and with more moves of anions, for the surface with 2 Me₂amd on its Mn atom and 2 Cl fewer and the surface without its Mn atom and 2 Cl. The vacancy was also searched without the limit on moves, which gained 0.1 eV at most. Molecules' shapes and spins were searched with the learned potential OrbMol-v2. DFT relaxed the lowest one or few of each, and its own lowest is given. A lower form may exist.", "crystal": "The bulk crystal is MnCl₂ in the space group R-3m, relaxed in r²SCAN+rVV10, with a 7×7×7 mesh of k-points. It starts as a ferromagnet, and its largest moment in μB ends at 4.6 in HSE06-D3(BJ), 4.6 in RPBE, 4.5 in rev-vdW-DF2, 4.6 in r²SCAN+rVV10 and 4.6 in ωB97M-V."}, "known_errors": ["This sort missed our check against the temperatures at which chlorosilanes and TiCl₄ begin to etch fluoride powders, which tests only an order. Over 17 cases, the energy of an atom's whole removal from one flat face in r²SCAN+rVV10 put 28 of 38 like pairs (74%) in the measured order, where the mark was 75% and chance gives 50%. Those cases rest on seven slabs, and no other ligand or sort of surface was tested.", "A search with twice the effort and another seed led DFT to a form of one of the changed surfaces over 0.1 eV lower in 11 of 46 repeated cases (by up to 1.33 eV). Those repeats were made without any deeper search. On halides, slabs with 1.5 to 2.1 times the atoms changed 12 cases' energies by 0.076 eV on average (2.1% of their mean size), and by at most 0.22. VASP, on the same structures and where it found the same total moments, changed 26 cases' energies by 0.035 eV on average (1.3% of their mean size), and by at most 0.18. A finer k-mesh changed 24 cases' energies by 0.007 eV on average (0.2% of their mean size), and by at most 0.08.", "With two or more ligands on the atom, one search alone can miss a far lower form. ", "Molecules and crystals passed our check of the changes between like cases, against measured or tabulated enthalpies, which include the vibrations that these energies lack. r²SCAN+rVV10's mean errors, with their shares of the enthalpies' mean size, were 0.17 eV (5%) for 19 sublimations of halides, 0.10 eV (9%) for 13 gaseous dimers and adducts, 0.31 eV (33%) for 9 gas reactions that each exchange two to four F for Cl (half of it from InF₃ alone) and 0.33 eV (35%) for 4 reactions that form gaseous acetylacetonates. In the first two groups its values mostly lie above the enthalpies. On r²SCAN+rVV10's structures the four shares were 4, 8, 50 and 52% in HSE06-D3(BJ); 11, 10, 39 and 46% in rev-vdW-DF2; 43, 42, 41 and 53% in RPBE; 4, 5, 35 and 24% in ωB97M-V.", "Energies are electronic ones, extrapolated to no smearing, with no zero-point, thermal or entropy terms and no spin–orbit coupling. They hold for this slab and coverage, and the slab's size wasn't varied for this case.", "These are differences between minima. No barrier was calculated, nor any decomposition of the ligands, and each gas is the one written molecule, though some would condense or form larger ones."], "values": [{"quantity": "energy to take up the last ligand from its acid", "definition": "[the surface with 1 Me₂amd on its Mn atom and 1 Cl fewer] + H(Me₂amd) → [the surface with 2 Me₂amd on its Mn atom and 2 Cl fewer] + HCl", "eV": {"r²SCAN+rVV10": 0.55, "HSE06-D3(BJ)": 0.62, "rev-vdW-DF2": 0.51, "RPBE": 1.3, "ωB97M-V": 0.49}, "agreement": "The 4 methods with dispersion agree on the sign, and span 0.13 eV, or 24% of r²SCAN+rVV10's value. RPBE, without dispersion, has the same sign as r²SCAN+rVV10."}, {"quantity": "energy for the atom to leave with its ligands", "definition": "[the surface with 2 Me₂amd on its Mn atom and 2 Cl fewer] → [the surface without its Mn atom and 2 Cl] + Mn(Me₂amd)₂", "eV": {"r²SCAN+rVV10": 2.86, "HSE06-D3(BJ)": 2.98, "rev-vdW-DF2": 2.4, "RPBE": 0.13, "ωB97M-V": 3.22}, "agreement": "The 4 methods with dispersion agree on the sign, and span 0.82 eV, or 29% of r²SCAN+rVV10's value. RPBE, without dispersion, has the same sign as r²SCAN+rVV10."}, {"quantity": "energy for the atom to leave as its plain halide", "definition": "[the starting surface] → [the surface without its Mn atom and 2 Cl] + MnCl₂", "eV": {"r²SCAN+rVV10": 2.81, "HSE06-D3(BJ)": 3.01, "rev-vdW-DF2": 2.31, "RPBE": 1.07, "ωB97M-V": 3.09}, "agreement": "The 4 methods with dispersion agree on the sign, and span 0.78 eV, or 28% of r²SCAN+rVV10's value. RPBE, without dispersion, has the same sign as r²SCAN+rVV10."}, {"quantity": "energy of the whole removal from this site", "definition": "[the starting surface] + 2 H(Me₂amd) → [the surface without its Mn atom and 2 Cl] + Mn(Me₂amd)₂ + 2 HCl", "eV": {"r²SCAN+rVV10": 3.86, "HSE06-D3(BJ)": 4.09, "rev-vdW-DF2": 3.32, "RPBE": 2.38, "ωB97M-V": 4.13}, "agreement": "The 4 methods with dispersion agree on the sign, and span 0.81 eV, or 21% of r²SCAN+rVV10's value. RPBE, without dispersion, has the same sign as r²SCAN+rVV10."}, {"quantity": "energy of the whole removal from the bulk crystal", "definition": "[one Mn atom's share of the bulk crystal] + 2 H(Me₂amd) → Mn(Me₂amd)₂ + 2 HCl", "eV": {"r²SCAN+rVV10": 3.35, "HSE06-D3(BJ)": 3.49, "rev-vdW-DF2": 2.91, "RPBE": 2.17, "ωB97M-V": 3.51}, "agreement": "The 4 methods with dispersion agree on the sign, and span 0.60 eV, or 18% of r²SCAN+rVV10's value. RPBE, without dispersion, has the same sign as r²SCAN+rVV10."}], "states": {"about": "All of these are r²SCAN+rVV10's, unless a key names another method. An atom's number is its place in the cell, and a bonded neighbour is any atom within about 1.3 times the sum of the covalent radii. Atoms' moments are Hirshfeld's. A slab's gap and edges are those of the whole thin slab at its k-points, surface states and underside included, so they aren't the material's own. Where a molecule has no bound empty level, its LUMO is a state of its box. The dipole is the whole cell's, and is positive where its positive end is on top. Numbers differ from state to state. Positions are those of the reacting atom, its ligands and their bonded neighbours, or of the atoms around a vacancy, with the vacuum along +z.", "each": [{"state": "the starting surface", "formula": "Mn₂₄Cl₄₈", "bonded_neighbours_Å": {"Mn10": "Cl62 2.41, Cl61 2.41, Cl28 2.46, Cl59 2.59, Cl60 2.59"}, "bonds_that_tie_it_to_the_surface_Å": {"Mn10": [2.41, 2.41, 2.46, 2.59, 2.59]}, "bader_charges_e": {"Mn10": 1.41}, "moments_muB": {"cell": 120.0, "Mn10": 4.63, "sizes on the other Mn": "4.61 to 4.63"}, "gap_eV": {"r²SCAN+rVV10": 2.5, "HSE06-D3(BJ)": 4.2}, "band_edges_from_the_vacuum_eV": {"r²SCAN+rVV10": {"highest_filled": -6.2, "lowest_empty": -3.71}, "HSE06-D3(BJ)": {"highest_filled": -7.09, "lowest_empty": -2.89}}, "dipole_e_Å": 0.0, "positions_Å": "Mn10 12.88 0.41 13.81; Cl28 13.06 0.14 11.37; Cl59 15.41 -0.12 13.95; Cl60 12.34 -2.12 13.95; Cl61 13.61 2.65 14.31; Cl62 10.54 0.65 14.31"}, {"state": "the surface with 1 Me₂amd on its Mn atom and 1 Cl fewer", "formula": "Mn₂₄C₄H₉N₂Cl₄₇", "bonded_neighbours_Å": {"Mn10": "N76 2.13, N72 2.27, Cl61 2.50, Cl60 2.59, Cl28 2.60, Cl59 2.69"}, "bonds_that_tie_it_to_the_surface_Å": {"Mn10": [2.5, 2.59, 2.6, 2.69]}, "ligands'_bonds_to_metal_atoms_Å": ["Me₂amd: N72–Mn10 2.27, N72–Mn22 2.13, N76–Mn10 2.13"], "rise_from_its_starting_place_Å": 0.42, "bader_charges_e": {"Mn10": 1.43, "N72": -1.29, "N76": -1.32, "sum over the ligands": -0.6}, "moments_muB": {"cell": 120.0, "Mn10": 4.6, "sizes on the other Mn": "4.60 to 4.64"}, "gap_eV": {"r²SCAN+rVV10": 1.83, "HSE06-D3(BJ)": 3.49}, "dipole_e_Å": 0.6}, {"state": "the surface with 2 Me₂amd on its Mn atom and 2 Cl fewer", "formula": "Mn₂₄C₈H₁₈N₄Cl₄₆", "other_starts_relaxed_by_dft_lie_higher_by_eV": [0.0], "bonded_neighbours_Å": {"Mn10": "N75 2.14, N90 2.19, N71 2.35, Cl60 2.54, Cl28 2.61"}, "bonds_that_tie_it_to_the_surface_Å": {"Mn10": [2.54, 2.61]}, "ligands'_bonds_to_metal_atoms_Å": ["Me₂amd: N71–Mn10 2.35, N71–Mn22 2.15, N75–Mn10 2.14", "Me₂amd: N86–Mn15 2.15, N90–Mn10 2.19, N90–Mn15 2.23"], "rise_from_its_starting_place_Å": 0.55, "bader_charges_e": {"Mn10": 1.43, "N71": -1.28, "N75": -1.32, "N86": -1.31, "N90": -1.3, "sum over the ligands": -1.26}, "moments_muB": {"cell": 120.0, "Mn10": 4.58, "sizes on the other Mn": "4.59 to 4.63"}, "gap_eV": {"r²SCAN+rVV10": 1.65, "HSE06-D3(BJ)": 3.27}, "band_edges_from_the_vacuum_eV": {"r²SCAN+rVV10": {"highest_filled": -4.25, "lowest_empty": -2.6}, "HSE06-D3(BJ)": {"highest_filled": -5.06, "lowest_empty": -1.79}}, "dipole_e_Å": 0.94, "positions_Å": "Mn10 13.10 -0.12 14.36; Mn15 10.16 -2.08 14.35; Mn22 16.00 2.00 14.02; Cl28 13.12 0.04 11.76; Cl60 12.70 -2.62 14.04; N71 13.99 2.01 14.76; C72 13.40 3.32 14.41; C73 13.93 1.69 16.10; C74 14.06 2.74 17.16; N75 13.72 0.42 16.33; C76 13.74 -0.13 17.67; H77 12.37 3.39 14.75; H78 13.95 4.18 14.81; H79 13.39 3.41 13.33; H80 14.81 3.48 16.86; H81 14.34 2.31 18.12; H82 13.11 3.27 17.28; H83 13.01 0.34 18.33; H84 13.50 -1.19 17.61; H85 14.73 -0.04 18.13; N86 10.51 -1.38 16.34; C87 10.19 -1.72 17.71; C88 10.59 -0.14 15.94; C89 10.27 1.06 16.78; N90 10.93 0.00 14.62; C91 10.38 1.16 13.92; H92 9.16 -1.44 17.97; H93 10.28 -2.80 17.84; H94 10.86 -1.24 18.43; H95 9.25 1.38 16.55; H96 10.93 1.89 16.54; H97 10.33 0.84 17.84; H98 10.77 2.11 14.28; H99 10.64 1.07 12.87; H100 9.29 1.19 13.99"}, {"state": "H(Me₂amd)", "formula": "C₄H₁₀N₂", "other_starts_relaxed_by_dft_lie_higher_by_eV": [0.05], "bonded_neighbours_Å": {"H1": "N2 1.00"}, "bader_charges_e": {"H1": 0.39, "N6": -1.24}}, {"state": "HCl", "formula": "HCl", "bonded_neighbours_Å": {"H1": "Cl2 1.28"}, "bader_charges_e": {"H1": 0.29, "Cl2": -0.29}}, {"state": "the surface without its Mn atom and 2 Cl", "formula": "Mn₂₃Cl₄₆", "bonded_neighbours_Å": {"Cl27": "Mn22 2.41, Mn23 2.41", "Cl58": "Mn21 2.30, Mn22 2.53", "Cl59": "Mn14 2.30, Mn23 2.53", "Mn22": "Cl27 2.41, Cl58 2.53, Cl52 2.53, Cl57 2.61, Cl48 2.61, Cl46 2.66", "Mn23": "Cl27 2.41, Cl59 2.53, Cl52 2.53, Cl44 2.61, Cl55 2.61, Cl50 2.66", "Mn21": "Cl58 2.30, Cl63 2.35, Cl57 2.43, Cl56 2.44", "Mn14": "Cl59 2.30, Cl60 2.35, Cl44 2.43, Cl45 2.44"}, "moments_muB": {"cell": 115.0, "sizes on the other Mn": "4.60 to 4.63"}, "gap_eV": {"r²SCAN+rVV10": 2.47, "HSE06-D3(BJ)": 4.17}, "dipole_e_Å": 0.17, "positions_Å": "Mn14 9.83 -2.12 13.86; Mn21 16.43 2.19 13.86; Mn22 15.44 -0.28 11.58; Mn23 12.49 -2.21 11.58; Cl27 13.07 0.13 11.41; Cl58 15.49 0.10 14.08; Cl59 12.12 -2.10 14.08"}, {"state": "Mn(Me₂amd)₂", "formula": "MnC₈H₁₈N₄", "other_starts_relaxed_by_dft_lie_higher_by_eV": [0.01], "bonded_neighbours_Å": {"Mn1": "N21 2.09, N2 2.09, N17 2.10, N6 2.10"}, "bader_charges_e": {"Mn1": 1.4, "N2": -1.33, "N6": -1.33, "N17": -1.33, "N21": -1.33}, "moments_muB": {"molecule": 5.0, "Mn1": 4.57}, "homo_lumo_gap_eV": {"r²SCAN+rVV10": 3.24, "HSE06-D3(BJ)": 4.17}, "positions_Å": "Mn1 9.95 10.07 9.62; N2 8.19 10.29 8.52; C3 7.17 11.16 8.00; C4 8.14 8.98 8.28; C5 7.04 8.35 7.48; N6 9.16 8.30 8.82; C7 9.29 6.87 8.69; H8 7.12 11.16 6.90; H9 6.16 10.91 8.37; H10 7.38 12.18 8.32; H11 6.08 8.54 7.95; H12 7.17 7.27 7.37; H13 7.00 8.80 6.49; H14 10.19 6.55 9.20; H15 8.45 6.32 9.13; H16 9.38 6.55 7.64; N17 11.83 10.99 9.64; C18 12.97 11.43 8.87; C19 11.76 11.16 10.96; C20 12.83 11.81 11.79; N21 10.64 10.70 11.50; C22 10.39 10.80 12.91; H23 12.81 11.18 7.83; H24 13.91 10.93 9.17; H25 13.14 12.51 8.93; H26 13.18 11.12 12.56; H27 12.42 12.68 12.31; H28 13.68 12.13 11.19; H29 11.14 10.26 13.51; H30 10.38 11.84 13.27; H31 9.42 10.37 13.14"}, {"state": "MnCl₂", "formula": "MnCl₂", "bonded_neighbours_Å": {"Mn1": "Cl2 2.16, Cl3 2.16"}, "bader_charges_e": {"Mn1": 1.31, "Cl3": -0.66}, "moments_muB": {"molecule": 5.0, "Mn1": 4.75, "Cl2": 0.13, "Cl3": 0.13}}]}, "run_times": ["r²SCAN+rVV10 relaxation in our DFT code, with the learned potential PET-MAD choosing the steps, 6 runs (69 to 100 atoms): 179 to 752 s each on 16 vCPUs (AMD EPYC, Intel Xeon).", "r²SCAN+rVV10 single point in our DFT code, with a search for lower electronic states, 6 runs (69 to 100 atoms): 123 to 666 s each on 16 vCPUs (AMD EPYC, Intel Xeon).", "search for low forms with the learned potential PET-MAD and D3(BJ), 7 runs (69 to 100 atoms): 584 to 2,418 s each on 16 vCPUs (AMD EPYC, Intel Xeon).", "search for low forms with the learned potential PET-MAD and D3(BJ) (72 atoms): 858 s on 32 vCPUs (AMD EPYC).", "rev-vdW-DF2 single point in our DFT code, with a search for lower electronic states, 5 runs (69 to 100 atoms): 45 to 88 s each on 16 vCPUs (AMD EPYC).", "RPBE single point in our DFT code, with a search for lower electronic states, 5 runs (69 to 100 atoms): 33 to 126 s each on 16 vCPUs (AMD EPYC, Intel Xeon, Intel Xeon 6975P-C).", "HSE06-D3(BJ) single point in our DFT code, with a search for lower electronic states, 3 runs (69 to 72 atoms): 20 to 24 s each on one H200.", "ωB97M-V single point in our DFT code, with a search for lower electronic states, 2 runs (69 to 72 atoms): 53 to 66 s each on one H200.", "anneals by molecular dynamics, and relaxations with a learned potential, and not DFT, 4 runs (69 to 100 atoms): 101 to 120 s each on one shared H100.", "HSE06-D3(BJ) single point in our DFT code, with a search for lower electronic states, 2 runs (86 to 100 atoms): 724 to 1,059 s each on 16 vCPUs (AMD EPYC, Intel Xeon).", "a run of our DFT code that needed more memory, 2 runs (86 to 100 atoms): 795 to 2,368 s each on 16 vCPUs (AMD EPYC, Intel Xeon).", "ωB97M-V single point in our DFT code, with a search for lower electronic states, 3 runs (69 to 100 atoms): 72 to 89 s each on one H100.", "search for a molecule's low forms with the learned potential OrbMol-v2, 4 runs (2 to 31 atoms): 9 to 357 s each on 8 vCPUs (AMD EPYC, Intel Xeon).", "r²SCAN+rVV10 relaxation of a molecule in our DFT code, with the learned potential OrbMol-v2 choosing the steps, 6 runs (2 to 31 atoms): 13 to 628 s each on 16 vCPUs (AMD EPYC).", "r²SCAN+rVV10 single point of a molecule in our DFT code, with a search for lower electronic states, 4 runs (2 to 16 atoms): 37 to 61 s each on 8 vCPUs (AMD EPYC).", "rev-vdW-DF2 single point of a molecule in our DFT code, with a search for lower electronic states, 3 runs (2 to 16 atoms): 21 to 47 s each on 8 vCPUs (AMD EPYC).", "RPBE single point of a molecule in our DFT code, with a search for lower electronic states, 3 runs (2 to 16 atoms): 9 to 29 s each on 8 vCPUs (AMD EPYC).", "HSE06-D3(BJ) single point of a molecule in our DFT code, with a search for lower electronic states (16 atoms): 27 s on 16 vCPUs (AMD EPYC).", "ωB97M-V single point of a molecule in our DFT code, with a search for lower electronic states (16 atoms): 129 s on 16 vCPUs (AMD EPYC).", "HSE06-D3(BJ) single point of a molecule in our DFT code, with a search for lower electronic states (2 atoms): 17 s on 8 vCPUs (AMD EPYC).", "ωB97M-V single point of a molecule in our DFT code, with a search for lower electronic states (2 atoms): 60 s on 8 vCPUs (AMD EPYC).", "r²SCAN+rVV10 single point of a molecule in our DFT code, with a search for lower electronic states, 2 runs (31 atoms): 147 to 173 s each on 16 vCPUs (AMD EPYC, Intel Xeon).", "rev-vdW-DF2 single point of a molecule in our DFT code, with a search for lower electronic states (31 atoms): 55 s on 16 vCPUs (AMD EPYC).", "RPBE single point of a molecule in our DFT code, with a search for lower electronic states (31 atoms): 40 s on 16 vCPUs (AMD EPYC).", "HSE06-D3(BJ) single point of a molecule in our DFT code, with a search for lower electronic states (31 atoms): 15 s on one H100.", "ωB97M-V single point of a molecule in our DFT code, with a search for lower electronic states (31 atoms): 41 s on one H100.", "HSE06-D3(BJ) single point of a molecule in our DFT code, with a search for lower electronic states (3 atoms): 15 s on one H200.", "ωB97M-V single point of a molecule in our DFT code, with a search for lower electronic states (3 atoms): 23 s on one H200.", "r²SCAN+rVV10 single point of the bulk crystal in our DFT code, with a search for lower electronic states (3 atoms): 7 s on 16 vCPUs (AMD EPYC).", "rev-vdW-DF2 single point of the bulk crystal in our DFT code, with a search for lower electronic states (3 atoms): 6 s on 16 vCPUs (AMD EPYC).", "RPBE single point of the bulk crystal in our DFT code, with a search for lower electronic states (3 atoms): 6 s on 16 vCPUs (AMD EPYC).", "HSE06-D3(BJ) single point of the bulk crystal in our DFT code, with a search for lower electronic states (3 atoms): 14 s on one H100.", "ωB97M-V single point of the bulk crystal in our DFT code, with a search for lower electronic states (3 atoms): 23 s on one H200."]}